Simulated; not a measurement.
{"formula": "La4Rh7Sb6", "space_group": "Im-3m", "property": "electric field gradients and quadrupole couplings", "method": {"name": "r²SCAN", "program": "dft", "known_error": "In our tests on 74 crystals, 83 quadrupole couplings of various elements lay typically 10% from the measured ones, and within 25% four times in five, though small ones can be far off."}, "notes": ["The gradients are for atoms at rest. Vzz is the tensor's principal value of largest size. A coupling is the size of eQVzz/h, for the isotope's tabulated quadrupole moment Q (Stone, IAEA, INDC(NDS)-0833, 2021). A site's number counts its element's sites in the structure's order.", "Spin–orbit coupling is left out, which can move the gradients at and beside Sb. In our tests it moved some heavy elements' by next to nothing, and Bi's in Bi₂Se₃ by over half."], "caution": "Some of these results are doubtful; see the notes after them.", "structure": {"cell": {"a": 8.992}, "sites": [["La", "8c", 0.25, 0.25, 0.25], ["Rh", "2a", 0, 0, 0], ["Rh", "12d", 0.25, 0, 0.5], ["Sb", "12e", 0.3243, 0, 0]], "relaxed_in": "r²SCAN", "starting_structure": "a calculated one from the Alexandria database"}, "values": {"sites": {"La": {"Vzz_1e21_V_per_m2": 17.7, "asymmetry": 0.0, "isotope": "139La", "quadrupole_coupling_size_MHz": 88.4, "highest_NQR_line_MHz": 18.9}, "Rh1": {"Vzz_1e21_V_per_m2": 0.0}, "Rh2": {"Vzz_1e21_V_per_m2": -0.68, "asymmetry": 0.0}, "Sb": {"Vzz_1e21_V_per_m2": 12.6, "asymmetry": 0.0, "Vzz_axis": "along ⟨100⟩ (towards a neighbouring Rh)", "isotope": "121Sb", "quadrupole_coupling_size_MHz": 165, "highest_NQR_line_MHz": 49.5}}}, "ground_state": {"method": "r²SCAN", "program": "dft", "energy_above_hull_meV_per_atom": 32, "magnetic_order": "none"}, "notes_on_the_results": {"notes": ["Among the atoms of Sb, Vzz lies along 3 different directions.", "By Löwdin's projections, Sb's p orbital along the axis of Vzz holds 1.10 electrons, and the two across it 1.17 each on average. These counts move charge from anions to cations, so they compare only between sites with like neighbours, and to about 0.03 electron. In our tests an imbalance of under 0.2 electron followed the gradient poorly.", "At La and Rh2, a coarser mesh of k-points may change the gradient by up to a quarter, or by 0.04 × 10²¹ V/m² where it is small."]}, "run_times": {"this_property": ["r²SCAN single point with electric field gradients (17 atoms, 8×8×8 k-mesh): 9 s on 16 vCPUs (AMD EPYC).", "r²SCAN single point with electric field gradients (17 atoms, 7×7×7 k-mesh): 34 s on 4 vCPUs (Intel Xeon).", "r²SCAN single point (17 atoms, 7×7×7 k-mesh): 52 s on 4 vCPUs (Intel Xeon).", "Together these used 8.1 vCPU-minutes."]}}